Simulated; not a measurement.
{"formula": "Ti3Pd4Zn4", "space_group": "Immm", "property": "altermagnetism and spin splitting", "method": {"name": "r²SCAN", "program": "dft", "known_error": "Its classing of a given order agreed with a second analysis for all 137 antiferromagnets in our tests, so it is as sure as the calculated order and structure."}, "caution": "The crystal's structure or ground state is in some doubt; see the notes after the results.", "structure": {"cell": {"a": 3.191, "b": 3.302, "c": 30.856}, "sites": [["Ti", "2a", 0, 0, 0], ["Ti", "4i", 0, 0, 0.3625], ["Pd", "4i", 0, 0, 0.1829], ["Pd", "4i", 0, 0, 0.4532], ["Zn", "4i", 0, 0, 0.0907], ["Zn", "4i", 0, 0, 0.2717]], "relaxed_in": "r²SCAN", "starting_structure": "a calculated one from the Alexandria database"}, "values": {"is_altermagnet": false, "largest_spin_moment_within_a_sphere_μB": 0.43}, "ground_state": {"method": "r²SCAN", "program": "dft", "energy_above_hull_meV_per_atom": 38, "magnetic_order": "antiferromagnetic"}, "notes_on_the_results": {"notes": ["In the calculated order, spins are parallel out to 3.19 Å, and opposed in all of the Ti2–Ti2 pairs at 3.30 Å and in all at 4.59 Å. An element's sites are numbered as they come in the structure. The real crystal's pattern can be another.", "It isn't an altermagnet, since a translation takes one spin's atoms to the other's, which makes the two spins' bands the same at every k-point. None of the orders that were searched is one.", "The remaining notes are on the crystal's structure and ground state.", "DFT often gives a metal weak moments that the real one lacks, so this one's may not be real."]}}